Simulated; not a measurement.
{"material": "amorphous SiO₂/largely crystalline HfO₂ with an oxide layer of 75% Ac and 25% Mg", "family": "dipole layers between amorphous silica and largely crystalline hafnia", "design": {"dopant": "Mg", "codopant": "Ac", "share": 75}, "added_cations_1e14_per_cm2": {"Ac": 5.44, "Mg": 1.81}, "method": "Learned potentials made this structure. NEP89 quenched the two films, and PET-MAD relaxed them, and then, with every mass set to 25 u, melted the middle of the stack at 5000 K, held it at 3200 K for 4.5 ps, cooled it to 1400 K in 9 ps and then to 100 K, and relaxed it. r²SCAN at 500 eV (PAW, Γ point, dipole correction) then relaxed it for up to 12 steps, towards 0.12 eV/Å. Atoms tagged 0 stayed where the potentials put them, and those tagged 2 moved as one body. The undoped stacks' and crystalline oxides' values were calculated beforehand in the DFT code, with the same PAW files. A threshold shift is the vacuum step of a blank, which is the same stack with a layer of HfO₂, less this stack's.", "check_against_measurements": "This method missed its check: for six elements, differences between mean shifts were 0.32 V off, where 0.25 was allowed and predicting no change gives 0.44. That supports a large change's direction, and not its size. The other quantities are unchecked. No measured shift was compared for Ac.", "limits": "There is no silicon channel, gate metal or fixed charge, and the layer was put at the interface by hand. The potentials have no explicit long-range electrostatics. PET-MAD's energies favour large dipoles more than r²SCAN's do, so it probably exaggerates differences between layers. The slab's free faces can set its gap. The melt's height is fixed by an assumed volume for each oxide, which the added thickness mostly repeats.", "note": "This is one small glass. Its step scatters from glass to glass by 0.6 to 1.2 V, depending on the layer, so only the mean of many is a prediction. A state's shares are as the DFT code divides it among the atoms, and another division would give other shares.", "zero_of_the_shifts": "The blank only adds HfO₂ to HfO₂, which should shift nothing, yet its vacuum step lies 0.26 ± 0.05 V from that of the stack with no layer, for an unknown cause. So the zero of these shifts is unsure by about that much, and those from the blank were mostly more negative than the measured ones.", "threshold_shift_of_all_cells_V": {"mean": -0.437, "standard_error": 0.076, "cells": 127, "mean_from_the_stack_with_no_layer": -0.168}, "r2SCAN": {"vacuum_step_hafnia_less_silica_eV": -0.999, "slab_gap_eV": 4.324, "highest_filled_state_shares": {"Si": 0.0, "O": 0.95, "Hf": 0.05, "Mg": 0.0, "Ac": 0.0}, "lowest_empty_state_shares": {"Si": 0.06, "O": 0.65, "Hf": 0.13, "Mg": 0.03, "Ac": 0.13}, "threshold_shift_V": -0.779, "largest_force_left_eV_per_angstrom": 0.07, "dopants": {"Ac": {"effective_coordination_number": 5.25, "oxygen_bond_angstrom": 2.555, "share_of_its_oxygens_on_Si": 0.33, "share_of_its_oxygens_on_Hf": 0.81}, "Mg": {"effective_coordination_number": 3.81, "oxygen_bond_angstrom": 2.022, "share_of_its_oxygens_on_Si": 0.89, "share_of_its_oxygens_on_Hf": 0.11}}, "Si_O_Si_bridges": 43, "oxygens_on_one_Si": 11, "O_O_bonds": 0}, "structure_from_the_learned_potentials": {"cell_angstrom": [10.5, 10.5, 29.0], "elements": "Si O O Si O O O O O O O O O O Si O O O O Si O Si O Si O O O Si O O Si O Si Si O O O O O Si O O Si Si Si Si Si O O O O O O Si Si O O O Si Si Si Si O O O O O O Si Si O O O O O Hf O O Hf Hf O O O Hf Hf O Hf O Hf O O Hf O O O O O O O O O O Hf Hf O Hf O Hf Hf Hf O O Hf O O O O O O O O Hf O O O O O O Hf O O Hf O Hf Hf O Hf O Hf Hf Hf O O O Mg Ac O Mg O Ac O O O Ac O O O O O O Ac Ac Ac", "tags": "0110000011001011011111110101001001100110111010111110011011000011000001101222211212122212221112222212212111211111211122111211212112221111222121221111111111111111111", "positions_angstrom": [[5.218, 5.362, 7.803], [2.926, 4.647, 12.521], [7.523, 4.813, 11.673], [4.324, 3.213, 5.914], [1.137, 1.319, 5.729], [6.629, 0.207, 5.932], [0.399, 10.289, 7.884], [4.559, 6.758, 7.244], [2.859, 4.226, 9.812], [5.717, 5.348, 9.345], [2.836, 3.386, 5.272], [2.194, 7.564, 6.459], [0.844, 8.576, 9.915], [7.838, 1.337, 8.049], [1.513, 3.514, 9.12], [10.462, 1.743, 13.104], [4.456, 1.588, 6.042], [8.916, 9.033, 9.487], [9.512, 9.984, 12.288], [2.16, 8.783, 14.542], [8.761, 6.475, 9.471], [4.134, 10.029, 9.141], [3.043, 0.638, 9.481], [8.055, 6.052, 12.64], [0.028, 6.51, 5.311], [3.769, 8.975, 14.796], [10.154, 7.907, 7.465], [1.377, 0.946, 13.375], [5.563, 3.87, 5.038], [4.366, 4.037, 7.336], [6.692, 4.326, 10.219], [4.326, 9.26, 6.091], [7.028, 4.199, 5.739], [9.295, 5.072, 8.903], [1.818, 0.332, 11.892], [3.38, 8.829, 8.456], [7.637, 2.713, 5.948], [4.672, 9.409, 10.536], [6.862, 8.069, 10.712], [1.472, 2.885, 6.008], [5.97, 9.697, 12.707], [7.914, 1.702, 13.146], [6.183, 9.502, 11.132], [0.607, 7.782, 6.141], [3.61, 3.895, 11.235], [0.201, 0.11, 6.262], [9.136, 1.023, 12.23], [8.975, 7.171, 11.836], [2.01, 7.995, 13.122], [6.751, 6.829, 13.293], [6.553, 2.64, 10.326], [1.792, 2.91, 7.6], [9.182, 0.542, 5.951], [8.428, 7.76, 10.358], [7.634, 1.476, 9.695], [9.522, 5.233, 7.361], [8.064, 4.103, 9.273], [1.221, 2.271, 10.142], [10.381, 8.952, 8.697], [7.81, 1.194, 6.447], [5.103, 0.162, 6.484], [3.623, 8.076, 7.03], [0.257, 4.51, 9.384], [8.951, 1.603, 10.683], [5.194, 0.178, 8.091], [0.514, 9.245, 5.427], [6.644, 5.122, 7.034], [0.252, 3.848, 5.535], [9.777, 5.136, 5.774], [2.393, 1.346, 10.728], [5.176, 4.326, 11.421], [8.309, 4.967, 5.052], [0.325, 1.573, 20.009], [5.445, 8.481, 22.138], [5.446, 5.762, 21.953], [1.948, 7.016, 23.535], [1.947, 5.763, 21.953], [9.164, 4.502, 17.867], [9.067, 0.294, 19.816], [5.443, 1.761, 23.527], [7.185, 9.977, 20.269], [3.693, 0.468, 23.891], [1.379, 10.117, 17.922], [7.194, 9.598, 22.424], [0.195, 4.354, 22.441], [1.942, 3.236, 22.145], [5.3, 0.366, 19.657], [7.191, 2.908, 23.961], [8.942, 1.761, 23.529], [8.944, 3.239, 22.148], [0.557, 7.011, 18.874], [5.519, 4.245, 15.852], [9.077, 9.425, 18.336], [7.194, 8.162, 23.957], [1.938, 0.512, 21.94], [8.949, 5.767, 21.959], [8.941, 0.514, 21.94], [1.947, 8.483, 22.137], [0.158, 9.588, 20.382], [0.192, 2.907, 23.962], [5.443, 0.51, 21.939], [8.765, 5.599, 14.03], [3.694, 4.351, 22.434], [3.311, 3.442, 18.313], [0.415, 4.655, 20.294], [5.35, 5.719, 19.848], [3.696, 8.164, 23.956], [1.901, 0.27, 19.724], [7.227, 3.437, 18.501], [2.062, 6.122, 19.834], [3.358, 1.65, 19.216], [6.451, 7.091, 18.909], [5.446, 7.014, 23.536], [6.055, 2.123, 19.293], [5.212, 10.112, 17.818], [3.604, 4.487, 20.219], [7.191, 0.466, 23.896], [3.698, 5.719, 23.908], [7.167, 4.681, 20.171], [3.75, 3.261, 16.285], [2.509, 5.374, 18.008], [3.696, 9.599, 22.42], [0.993, 4.158, 15.0], [6.476, 6.023, 16.167], [7.196, 5.72, 23.914], [3.635, 9.796, 20.302], [8.946, 8.485, 22.146], [3.82, 7.082, 19.605], [10.353, 9.537, 16.814], [5.445, 3.235, 22.142], [0.203, 5.72, 23.917], [1.941, 1.761, 23.528], [1.284, 10.173, 14.368], [10.397, 3.252, 19.024], [7.668, 7.192, 15.223], [4.001, 5.516, 14.871], [0.196, 9.601, 22.422], [0.19, 0.466, 23.897], [8.948, 7.018, 23.542], [2.8, 3.809, 14.463], [7.194, 4.353, 22.439], [8.682, 2.043, 18.791], [3.692, 2.908, 23.957], [0.2, 8.164, 23.955], [0.635, 8.923, 11.775], [8.794, 7.108, 19.641], [9.625, 0.647, 16.0], [6.455, 2.986, 12.498], [5.292, 4.468, 18.092], [4.315, 6.857, 12.95], [9.318, 7.669, 16.248], [5.501, 3.121, 14.181], [3.526, 2.276, 11.445], [4.732, 7.951, 17.372], [1.349, 3.085, 17.78], [7.084, 3.096, 16.457], [6.555, 8.772, 15.542], [1.477, 8.146, 15.865], [2.517, 1.891, 13.96], [6.894, 0.176, 10.321], [0.614, 5.953, 16.613], [5.573, 0.199, 14.743], [9.271, 2.754, 15.259]]}, "structure_after_r2SCAN": {"cell_angstrom": [10.5, 10.5, 29.0], "elements": "Si O O Si O O O O O O O O O O Si O O O O Si O Si O Si O O O Si O O Si O Si Si O O O O O Si O O Si Si Si Si Si O O O O O O Si Si O O O Si Si Si Si O O O O O O Si Si O O O O O Hf O O Hf Hf O O O Hf Hf O Hf O Hf O O Hf O O O O O O O O O O Hf Hf O Hf O Hf Hf Hf O O Hf O O O O O O O O Hf O O O O O O Hf O O Hf O Hf Hf O Hf O Hf Hf Hf O O O Mg Ac O Mg O Ac O O O Ac O O O O O O Ac Ac Ac", "tags": "0110000011001011011111110101001001100110111010111110011011000011000001101222211212122212221112222212212111211111211122111211212112221111222121221111111111111111111", "positions_angstrom": [[5.218, 5.362, 7.803], [2.855, 4.698, 12.31], [7.495, 4.831, 11.612], [4.324, 3.213, 5.914], [1.137, 1.319, 5.729], [6.629, 0.207, 5.932], [0.399, 10.289, 7.884], [4.559, 6.758, 7.244], [2.865, 4.259, 9.683], [5.738, 5.415, 9.319], [2.836, 3.386, 5.272], [2.194, 7.564, 6.459], [0.834, 8.546, 9.898], [7.838, 1.337, 8.049], [1.483, 3.563, 9.091], [10.408, 1.802, 12.962], [4.456, 1.588, 6.042], [8.907, 9.065, 9.452], [9.4, 10.045, 12.196], [1.989, 8.807, 14.378], [8.692, 6.526, 9.419], [4.107, 10.057, 9.132], [2.981, 0.654, 9.387], [7.986, 6.076, 12.569], [0.028, 6.51, 5.311], [3.592, 9.0, 14.579], [10.154, 7.907, 7.465], [1.286, 0.97, 13.254], [5.563, 3.87, 5.038], [4.366, 4.037, 7.336], [6.673, 4.349, 10.188], [4.326, 9.26, 6.091], [7.028, 4.199, 5.739], [9.272, 5.118, 8.905], [1.753, 0.345, 11.785], [3.38, 8.829, 8.456], [7.637, 2.713, 5.948], [4.631, 9.495, 10.551], [6.809, 8.172, 10.683], [1.472, 2.885, 6.008], [5.919, 9.831, 12.727], [7.849, 1.816, 13.014], [6.148, 9.604, 11.172], [0.607, 7.782, 6.141], [3.598, 3.912, 11.104], [0.201, 0.11, 6.262], [9.068, 1.096, 12.147], [8.915, 7.209, 11.78], [1.801, 7.999, 12.98], [6.644, 6.856, 13.129], [6.518, 2.666, 10.232], [1.792, 2.91, 7.6], [9.182, 0.542, 5.951], [8.354, 7.81, 10.317], [7.614, 1.51, 9.666], [9.522, 5.233, 7.361], [8.059, 4.128, 9.253], [1.183, 2.324, 10.104], [10.381, 8.952, 8.697], [7.81, 1.194, 6.447], [5.103, 0.162, 6.484], [3.623, 8.076, 7.03], [0.25, 4.582, 9.377], [8.947, 1.664, 10.595], [5.194, 0.178, 8.091], [0.514, 9.245, 5.427], [6.644, 5.122, 7.034], [0.252, 3.848, 5.535], [9.777, 5.136, 5.774], [2.346, 1.365, 10.646], [5.159, 4.318, 11.303], [8.309, 4.967, 5.052], [0.071, 1.674, 19.658], [5.183, 8.612, 21.782], [5.185, 5.893, 21.598], [1.687, 7.148, 23.18], [1.686, 5.894, 21.598], [8.912, 4.562, 17.513], [8.808, 0.412, 19.465], [5.181, 1.892, 23.171], [6.918, 10.107, 19.91], [3.432, 0.599, 23.536], [1.184, 10.239, 17.583], [6.932, 9.73, 22.068], [-0.066, 4.485, 22.086], [1.681, 3.367, 21.789], [5.034, 0.478, 19.274], [6.93, 3.04, 23.606], [8.68, 1.892, 23.174], [8.683, 3.371, 21.793], [0.321, 7.122, 18.52], [5.313, 4.351, 15.606], [8.848, 9.564, 17.996], [6.932, 8.294, 23.602], [1.677, 0.644, 21.585], [8.687, 5.898, 21.604], [8.68, 0.645, 21.585], [1.685, 8.614, 21.782], [-0.1, 9.696, 20.038], [-0.069, 3.039, 23.607], [5.182, 0.641, 21.584], [8.663, 5.633, 13.968], [3.433, 4.482, 22.078], [3.066, 3.545, 17.996], [0.163, 4.76, 19.949], [5.102, 5.838, 19.51], [3.435, 8.296, 23.601], [1.651, 0.375, 19.38], [6.984, 3.547, 18.18], [1.804, 6.217, 19.466], [3.1, 1.753, 18.902], [6.178, 7.224, 18.614], [5.184, 7.146, 23.181], [5.763, 2.244, 18.921], [4.918, 10.298, 17.398], [3.348, 4.592, 19.887], [6.93, 0.598, 23.541], [3.437, 5.851, 23.553], [6.905, 4.787, 19.848], [3.593, 3.275, 16.044], [2.278, 5.472, 17.651], [3.434, 9.731, 22.064], [0.897, 4.188, 14.67], [6.328, 6.071, 15.968], [6.934, 5.851, 23.558], [3.389, 9.9, 19.947], [8.684, 8.617, 21.79], [3.553, 7.18, 19.28], [10.16, 9.611, 16.502], [5.184, 3.366, 21.787], [-0.059, 5.852, 23.561], [1.68, 1.892, 23.173], [1.094, 10.185, 14.22], [10.146, 3.357, 18.693], [7.435, 7.318, 15.04], [3.837, 5.608, 14.666], [-0.065, 9.732, 22.066], [-0.071, 0.598, 23.542], [8.686, 7.149, 23.186], [2.71, 3.826, 14.205], [6.933, 4.485, 22.083], [8.415, 2.162, 18.497], [3.431, 3.04, 23.602], [-0.062, 8.295, 23.6], [0.469, 8.922, 11.729], [8.548, 7.274, 19.285], [9.421, 0.704, 15.701], [6.307, 2.935, 12.38], [5.04, 4.607, 17.774], [4.157, 7.032, 12.747], [9.122, 7.806, 15.965], [5.201, 3.175, 13.945], [3.507, 2.292, 11.325], [4.406, 7.992, 17.022], [1.095, 3.204, 17.453], [6.824, 3.107, 16.162], [6.265, 8.797, 15.431], [1.34, 8.168, 15.704], [2.466, 1.854, 13.843], [6.871, 0.236, 10.316], [0.334, 5.987, 16.24], [5.377, 0.423, 14.872], [9.139, 2.878, 15.056]]}, "run_times": ["melt and quench of 2 cells with the learned potential PET-MAD, 64 runs (163 atoms): 2,132 to 4,833 s each on 4 vCPUs (AMD EPYC, Intel Xeon).", "r²SCAN relaxation, 127 runs (163 atoms): 269 to 2,180 s each on 16 vCPUs (AMD EPYC, Intel Xeon).", "HSE06 single point, 4 runs (163 atoms): 701 to 1,604 s each on 16 vCPUs (AMD EPYC, Intel Xeon)."]}